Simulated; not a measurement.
{"formula": "Cu2CdSiSe3S", "space_group": "Cm", "property": "point defect", "of": {"defect": "Se on S's site"}, "method": {"name": "r²SCAN supercell at one k-point, searched from several starting structures in PBEsol, corrected for its size, and set against HSE06's band edges", "program": "VASP 6.6.1, with our DFT code for the band edges and the permittivity, and pydefect 0.10.1 for the correction"}, "notes": ["Charges from +2 to −2 were calculated, in a supercell of 48 atoms whose images lie 10.4 Å apart. There, at one mean-value k-point, away from Γ, VASP relaxed 15 defect structures with PBEsol, and then, with r²SCAN, the best at each charge that the defect held. A relaxation stops, often at its first step in the second functional, once it is predicted to gain under 4 meV more in the first or 8 meV in the second, and that gain is counted. One that runs out of steps may have up to 50 meV left. The size correction (after Kumagai and Oba) uses a static permittivity of 10.1 to 11.2 by axis.", "An electron that might trap itself beside it wasn't sought. Only the nearest neighbours are listed, so longer bonds may be left out.", "The remaining notes are on the crystal's structure and ground state.", "r²SCAN puts Cu's and Ag's filled d levels too high, so such a compound's gap is typically 0.6 to 1.1 eV too narrow, and can close."], "structure": {"cell": {"a": 7.996, "b": 8.022, "c": 6.658, "beta": 126.3}, "sites": [["Cu", "4b", 0, 0.2357, 0], ["Cd", "2a", 0.4883, 0, 0.4791], ["Si", "2a", 0.9994, 0, 0.4806], ["Se", "2a", 0.6423, 0, 0.2172], ["Se", "4b", 0.1274, 0.2235, 0.7484], ["S", "2a", 0.0897, 0, 0.2321]], "relaxed_in": "r²SCAN", "starting_structure": "a calculated one from the Open Quantum Materials Database"}, "values": {"host_band_gap_eV": 1.67, "stable_charges": [0], "transition_levels": [], "formation_energy_with_fermi_level_at_valence_band_top_eV": {"0": -0.07}, "formation_energy_with_fermi_level_in_mid_gap_eV": -0.07, "growth_for_these_energies": {"favours_the_defect": "most", "chemical_potentials_from_elements_at_0_K_eV": {"Se": -0.63, "S": -0.99}, "in_equilibrium_with": ["the phases into which the crystal would decompose, in its place", "solid CdSe from the Materials Project", "solid Cu₄Si from our own calculations", "solid Cd₄SiSe₆ from the Materials Project", "solid Cu₅Si₂S₇ (structure by analogy)", "solid Cu₂CdSiSe₄ from the Materials Project"]}}, "ground_state": {"method": "r²SCAN", "program": "our DFT code", "energy_above_hull_meV_per_atom": 7, "magnetic_order": "none"}, "notes_on_the_results": {"notes": ["Aligned by the mean electrostatic potential, HSE06's valence-band top lies 0.62 eV below r²SCAN's, and its conduction-band bottom 0.14 eV above r²SCAN's, whose gap is 0.92 eV with the supercell's settings. Unless it is said below, a deep level stays put while those edges move, so its depth changes by that edge's shift.", "The defect is neutral at every Fermi level, with no level in the gap.", "At a charge of 0, it has 1 Si at 2.30 Å, 2 Cu at 2.39 Å and 1 Cd at 2.65 Å, where S had 1 Si at 2.16 Å, 2 Cu at 2.27 Å and 1 Cd at 2.58 Å.", "These energies put the crystal 7 meV per atom above its competing phases of other formulas, which is within the functional's error, so it is taken as level with them, which narrows the chemical potentials' range or fixes them.", "When neutral it costs about nothing, so it mixes freely with the host."], "on_the_method": {"known_error": "This sort of defect wasn't checked systematically, but donors' levels deeper than 0.1 eV were 0.4 eV from measured ones on average, and anion vacancies' 0.6 eV; formation energies were 0.5 eV off for Schottky and Frenkel pairs, nearly all in halides, and a like calculation of neutral oxygen vacancies was 0.8 eV off."}}, "run_times": {"this_property": ["Our DFT code, r²SCAN single point (8 atoms, 60 k-points): 9 s on 4 vCPUs (AMD EPYC).", "Our DFT code, HSE06 single point with band energies (8 atoms, 100 k-points, bands at 2 k-points): 2.0 min on 16 vCPUs (Intel Xeon).", "Our DFT code, r²SCAN single point with band energies (8 atoms, 5×5×5 k-mesh, bands at 4 k-points): 28 s on 4 vCPUs (Intel Xeon).", "Our DFT code, r²SCAN DFPT Γ-point phonons, permittivity and Born charges with their ground state (8 atoms, 128 k-points, 432-point k-mesh for the density and further k-points of its own for the field's response): 2.2 min on 16 vCPUs (AMD EPYC).", "pydefect, finite-size charge corrections, 12 runs: 2 to 4 s each on 4 vCPUs (Intel Xeon), summing to 39 s.", "Its runs, timed or not, include those on the perfect crystal, and any on an element, but not those behind its hull of competing phases."]}}